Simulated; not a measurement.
{"formula": "FeF3", "space_group": "Pm-3m", "property": "electronic permittivity and Born charges", "method": {"name": "HSE06 perturbation theory, with the ions held, on the structure from r²SCAN+U (U = 2.5 eV on Fe), in its magnetic order", "program": "dft", "known_error": "In our tests of HSE06 on 15 magnetic insulators, beside four in which it gave no value or didn't finish, the electronic permittivity was typically 6% from the measured one, and no crystal's mean error was much over 10%, except in two compounds of Eu, whose values were 20 and 51% too high."}, "notes": ["The indices and the reflectance, at normal incidence, hold well below the gap and above the vibrations, and the polarisability is by Clausius and Mossotti's relation.", "Tensors have x along a and y in the plane of a and b, and a Born tensor is that of the atom at its site's listed position, with a row for each direction of the field.", "The structure's stability wasn't tested in HSE06.", "The remaining notes are on the crystal's structure and ground state.", "In our tests on five chlorides and bromides, the gap in r²SCAN with a U was up to 1.5 eV too narrow. We have tested no fluoride, whose gap may be several eV too narrow.", "r²SCAN+U can choose the wrong magnetic order, or give one to a crystal that really has none."], "structure": {"cell": {"a": 3.855}, "sites": [["Fe", "1a", 0, 0, 0], ["F", "3d", 0.5, 0, 0]], "relaxed_in": "r²SCAN+U (U = 2.5 eV on Fe)", "starting_structure": "a calculated one from the Materials Project"}, "values": {"electronic_permittivity": 2.45, "refractive_index": 1.57, "principal_refractive_indices": [1.566, 1.566, 1.566], "birefringence": 0.0, "reflectance_below_the_gap": 0.049, "electronic_polarisability_Å3_per_formula_unit": 4.46, "electronic_permittivity_tensor": [[2.45, 0, 0], [0, 2.45, 0], [0, 0, 2.45]], "born_charges_e": [{"site": "Fe", "mean": 3.9}, {"site": "F", "mean": -1.3, "tensor": [[-2.6, 0, 0], [0, -0.65, 0], [0, 0, -0.65]]}]}, "measured": ["Measured on FeF3 (rhombohedral, R-3c): refractive index 1.54 (single crystal, at 525 nm)."], "ground_state": {"method": "r²SCAN+U", "program": "dft", "energy_above_hull_meV_per_atom": 9, "magnetic_order": "antiferromagnetic"}, "notes_on_the_results": {"notes": ["The remaining notes are on the crystal's structure and ground state.", "The crystal's relaxation began in space group P321 with 12 atoms in the primitive cell, and ended within 0.03 Å of the higher symmetry of space group Pm-3m.", "The crystal lies 9 meV per atom above another structure of this formula, a measured one (COD 1000476) in space group R-3c."]}, "run_times": {"this_property": ["HSE06 single point (8 atoms, 3×3×3 k-mesh, spin-polarised): 8 s on 16 vCPUs (Intel Xeon).", "HSE06 DFPT permittivity and Born charges with their ground state (8 atoms, 3×3×3 k-mesh, further k-points of its own for the field's response, spin-polarised): 92 s on 16 vCPUs (Intel Xeon).", "Together these used 27 vCPU-minutes."]}}